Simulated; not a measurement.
{"formula": "PbCdO3", "space_group": "Pnma", "property": "refractive index and optical absorption", "method": {"name": "r²SCAN by independent particles, moved to HSE06's gap, without excitons, local fields, phonons or spin–orbit coupling", "program": "dft", "known_error": "In our tests on 54 crystals with direct gaps over 1.2 eV, it missed the refractive index measured below the gap by 3% on average, while Abbe numbers were about a quarter too high, and absorption near the edge was often only half the measured."}, "notes": ["The onsets share the error of HSE06's gap. In our tests on 31 oxides and halides of Zn, Cd, Ga, In, Ge, Sn or Sb, HSE06's gap was nearly always narrower than the measured one, by 0.55 eV on average.", "The remaining notes are on the crystal's structure and ground state.", "The gap of an oxide of Zn, Cd, In or tetravalent Sn in r²SCAN is often half the real one."], "caution": "Some of these results are doubtful; see the notes after them.", "structure": {"cell": {"a": 5.763, "b": 8.224, "c": 5.644}, "sites": [["Pb", "4a", 0, 0, 0], ["Cd", "4c", 0.0494, 0.25, 0.4902], ["O", "4c", 0.4245, 0.25, 0.6274], ["O", "8d", 0.1881, 0.5698, 0.684]], "relaxed_in": "r²SCAN", "starting_structure": "a calculated one from the Materials Cloud three-dimensional crystals database, as copied in the data set Massive Atomic Diversity"}, "values": {"refractive_index_at_long_wavelengths": 2.49, "electronic_permittivity": 6.2, "refractive_index_at_589_nm": 2.6, "refractive_index_at_589_nm_by_polarisation": {"along a": 2.65, "along b": 2.51, "along c": 2.64}, "birefringence_at_long_wavelengths": 0.043, "birefringence_at_589_nm": 0.138, "abbe_number": null, "onset_of_direct_absorption_at_1_per_μm_eV": 1.31, "onset_above_band_gap_eV": 0.51, "onset_of_direct_absorption_at_10_per_μm_eV": 2.16, "direct_absorption_at_589_nm_per_μm": 9.5, "efficiency_of_an_ideal_solar_cell_0.5_μm_thick_by_direct_absorption_percent": 19.4}, "ground_state": {"method": "r²SCAN", "program": "dft", "energy_above_hull_meV_per_atom": 26, "magnetic_order": "none"}, "notes_on_the_results": {"notes": ["Every transition is moved up by 0.61 eV, which makes the least direct gap 0.80 eV, as in HSE06. That is also its band gap.", "The transition across r²SCAN's least direct gap, at Γ, is forbidden or nearly so: its Kane energy 2|p|²/m is under 0.01 eV. The first transition at that point whose mean Kane energy is 1 eV or more lies 0.55 eV higher.", "Direct absorption that is under 1 per μm, but can still matter in a thick piece, begins at the least direct gap of 0.80 eV.", "Some polarisation reaches 1 per μm at 1.15 eV, and at 1.51 eV all of them do, a spread of 0.36 eV. By axis, it is first reached at 1.49 eV along a, 1.15 eV along b and 1.51 eV along c.", "Up to 8 eV, the mean ε₂, smoothed, has peaks of 4.0 at 4.5 eV and 4.5 at 7.1 eV.", "Light of 589 nm lies above the direct gap, so the index there is the real part of a complex one, which we haven't tested and which can change fast with the wavelength. The mean index doesn't rise from 656 nm to 486, where it is 2.66 and 2.51, so it has no Abbe number.", "Sunlight (AM1.5G) offers 54.6 mA/cm² above the band gap of 0.80 eV, of which a film 500 nm thick on a mirror, with no reflection at its front, absorbs 41.5. With only the radiative loss of a perfect absorber with that gap, a film's efficiency would be 19.4%. That is as uncertain as the absorption near the edge.", "The shift exceeds the gap that it corrects, so the strength of the absorption near the edge is uncertain. If p, d or f levels of Pb form a band edge, spin–orbit coupling mixes them, which can brighten a weak or forbidden transition, though not one that parity forbids, and can shrink the spread between polarisations.", "The remaining notes are on the crystal's structure and ground state.", "The crystal lies 26 meV per atom above another structure of this formula, one built by analogy with a form of CdSnO₃, in space group R-3."]}, "run_times": {"this_property": ["HSE06 single point with band energies, 2 runs (20 atoms, 64 k-points): 53 s (bands at 2 k-points) and 82 s (bands at 4 k-points) on 16 vCPUs (AMD EPYC).", "r²SCAN single point with independent-particle optics, 2 runs (20 atoms, 144 k-points): 33 s (1 k-point for the optics, 24 empty bands) and 14 min (59 empty bands) on 4 vCPUs (AMD EPYC).", "Together these used 93 vCPU-minutes."]}}